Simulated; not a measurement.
{"property": "capture of carriers at a defect's level", "host": "anatase TiO₂", "formula": "TiO2", "space_group": "I4_1/amd", "defect": "Mg on a site of Ti", "symbol": "Mg_Ti", "level": "(+1/0)", "series": ["Capture at the levels of Mg_Ti in anatase TiO₂", "Capture at the (+1/0) level of Mg_Ti in anatase TiO₂, alone and with a neighbouring defect", "Capture at the (+1/0) level of defects on a site of Ti in anatase TiO₂", "Capture at the (+1/0) level of Mg on a cation's site, in several hosts"], "method": "Every value is calculated by DFT, and not measured, in our plane-wave PAW DFT code. Each is under its method's name: the screened hybrid HSE06; DD-r²SCAN, which is r²SCAN with a share of 1/ε∞ = 0.166 of unscreened exact exchange; the middle-range hybrid HISS; or plain r²SCAN, whose gap is too narrow. The cell has 162 sites, on r²SCAN's lattice, with one mean-value k-point and smooth cutoffs centred on 510 eV (HSE06 and HISS) and 540 eV (DD-r²SCAN and r²SCAN). Each charge's start came from a search of many sites, shapes and spins in r²SCAN and HSE06, on an earlier build. HSE06 relaxed those starts. To find two states that a downhill path joins, one charge's structure is then given the other charge and relaxed. Each method relaxed both states at those spins, and followed each along the line through the minima, with closed shells kept unpolarised. Lower electronic states were searched for at both minima's structures, and not at the other points. The points take a looser SCF tolerance than the default, which moved a test's energy by under 0.2 meV. Where the carrier leaves its orbital on the defect, the difference of the two curves is extended as a straight line. Levels have Kumagai and Oba's correction (Phys. Rev. B 89, 195205), and count from that method's own band edges. The ions beyond the cell are added, as a second vibration that a point charge displaces, to the relaxation energies, Huang–Rhys factors, light, barriers and cross-sections. Cross-sections follow Alkauskas, Yan and Van de Walle (Phys. Rev. B 90, 075202), on each method's anharmonic curves. All take HSE06's electron–phonon coupling with the bands within 26 meV of the edge, uncorrected for the cell's charge, and a point charge's Sommerfeld factor at HSE06's harmonic mean mass. That analysis is by our own code. There is no spin–orbit coupling, dispersion term, vibrational entropy or narrowing of the gap by vibrations.", "lab_check": {"result": "This kind missed most of the marks that were set before it was compared with measurements. Only its levels passed. The figures are HSE06's, mostly for Si, Ge and GaN, and no gate oxide or silicon nitride was checked.", "levels": "Passed in HSE06 and DD-r²SCAN, and missed in the other two. 55 of 57 were found, and missed by 0.13 eV on average (10% of the gap), and by up to 0.67. DD-r²SCAN's missed by 0.13, HISS's by 0.18 and r²SCAN's by 0.28. Differences within a host missed by 0.14 eV, which is 90% of their mean size, though those over 0.2 eV had the right sign in 93% of pairs. The only three in oxides (Ga₂O₃ and ZnO) were all about 0.4 eV too shallow (34 to 71% of their depth). HSE06's gaps of GaN and AlN are 8% too narrow, and the other hybrids' 5 to 16% too wide. Oxides' gaps may be further off.", "relaxation_energies": "Missed. 20 were too large by 0.17 eV on average (53% of the measured mean), as an offset and not a factor, and the other hybrids' were larger still. In GaN about 0.07 eV of that comes from how the measured ones are defined. Changes within a host were good to 28%, and those over 0.1 eV had the right sign in 96% of pairs. Ten phonon energies were 37% too low, largely as they leave out the ions beyond the cell.", "light": "Missed. All 16 energies were too low, by 0.45 eV on average (17%; DD-r²SCAN's missed by 12% and HISS's by 11%) and by up to 1.3 in ZnO, though changes over 0.2 eV within a host all had the right sign. Ten widths in GaN were within 11% on average, but their order was unreliable.", "cross_sections": "Missed badly. 30 of 44 got a value. The 16 that release under three times their relaxation energy were off by a median factor of 10, and by up to 10⁵. The other 14 were off by a median factor of about 6,000, and by up to 10¹⁰ or more, nearly all too low, as were all 7 at attractive centres.", "barriers": "Missed. The cross-sections' own had a value for only 11, which missed by 0.02 eV on average, or as much as their size. Of the 16 classical barriers on the curves, 8 were under 0.1 eV, and the rest were 0.12 to 2.3 eV. So a high barrier or a small cross-section here doesn't show that the real capture is slow."}, "known_error": "A random sample, of 69 levels of 25 defects, was repeated in HSE06 in a cell about twice as large, at one k-point. In gaps over 2 eV the levels moved by 0.3% of the gap on average, the relaxation energies by 1.5% of their mean and the barriers by 5% of theirs. In narrower gaps those were 1.3%, 7% and 27%, the last mostly in a few cases. Cross-sections typically moved under twofold, but at worst by over 10⁵ (in Ge). By the later, fuller set of those repeats, about one in nine distances between the minima, and one in seven Huang–Rhys factors, moved by 10% or more. Searching 26 crossings in all coordinates changed their barriers by about 20% of their mean, and lowered 5 by over 0.1 eV. In a small cell, VASP's HSE06 repeated 172 sums of the two relaxation energies to 0.3% of their mean in the wider gaps, and to 0.5% in the narrower. In one more it ended in another electronic state, and was 55% higher. A barrier that rests on an extended curve is rough. Searching 61 defects again, with three times the random moves, found a lower state at 7 of their 183 stable charges (4%).", "definitions": "Q is the mass-weighted distance along the straight line from the higher charge's minimum (x = 0) to the lower's (x = 1). A charge's relaxation energy is its energy at the other's structure above its own minimum. Its phonon energy is from the cell's curvature along Q about that minimum, and its Huang–Rhys factor counts the phonons in its relaxation. A barrier on the curves is the least classical energy at which the two states meet, with the carrier at its band's edge. Tunnelling or a crossing off the line can make a real activation energy far lower, and a repulsive centre's field adds to it. Marcus's is (released − λ)²/4λ, for the mean relaxation energy λ, where the two are within twofold. A capture is inverted if it releases more than the final charge's relaxation energy. Light's energies are vertical ones, between the level and that band's edge. They're given where they lie in the gap and both charges keep the carrier on the defect, and don't show that it glows. A width is at half height, for a Gaussian. It takes one vibration along the line for all those in the cell, and so is narrower than they would give wherever soft and stiff ones both take part. A cross-section is for direct capture by many phonons alone, into one final structure, and is the coefficient over √(3kT/m), with the density-of-states mass. It leaves out capture through excited or hydrogen-like states, other vibrations, Auger capture and light, so a real one can be far larger. The carrier is taken to be in its band, though many oxides trap holes by themselves. A host's atom between the sites, with an empty site beside it, has sometimes just swung aside by about 1 Å, with its bonds whole. A small v is a vacancy.", "notes_with_values_in_HSE06_unless_they_name_another_method": ["In this host HSE06 traps a hole with no defect, about 0.51 eV from its band's edge. So a defect binds one only by as much as its level is deeper than that.", "Some of these results are doubtful; see the notes after them."], "band_gap_eV": {"HSE06": 3.68, "DD-r²SCAN": 3.97, "HISS": 4.47, "r²SCAN": 2.52}, "level_above_valence_band_eV": {"HSE06": 0.82, "DD-r²SCAN": 1.02, "HISS": 1.43, "r²SCAN": 0.11}, "distance_between_the_minima_u½Å": {"HSE06": 2.61, "DD-r²SCAN": 2.6, "HISS": 2.72, "r²SCAN": 2.24}, "longest_move_of_an_atom_Å": {"HSE06": 0.22, "DD-r²SCAN": 0.21, "HISS": 0.23, "r²SCAN": 0.17}, "part_of_each_relaxation_energy_from_ions_beyond_the_cell_eV": 0.24, "states": [{"charge": 1, "net_spin_μB": 1, "structure_in_HSE06": "One Mg lies on a 6-fold site of Ti, with 6 O at 1.95 to 2.53 Å. Of the host's other atoms, these have drawn together: O–O from 2.46 to 1.47 Å. Of the host's other atoms, these have drawn apart: O–Ti from 1.93 to 2.70 Å.", "relaxation_is_a_rough_one_from_an_extended_curve_in": "HSE06, DD-r²SCAN and r²SCAN", "relaxation_energy_eV": {"HSE06": 1.26, "DD-r²SCAN": 1.3, "HISS": 1.62, "r²SCAN": 0.78}, "phonon_energy_meV": {"HSE06": 38, "DD-r²SCAN": 39, "HISS": 40, "r²SCAN": 34}, "Huang_Rhys_factor": {"HSE06": 29.0, "DD-r²SCAN": 30.0, "HISS": 36.0, "r²SCAN": 18.0}}, {"charge": 0, "net_spin_μB": 0, "structure_in_HSE06": "One Mg lies on a 6-fold site of Ti, with 6 O at 1.95 to 2.54 Å. Of the host's other atoms, these have drawn together: O–O from 2.46 to 1.47 Å. Of the host's other atoms, these have drawn apart: O–Ti from 1.93 to 2.68 Å.", "relaxation_energy_eV": {"HSE06": 1.56, "DD-r²SCAN": 1.57, "HISS": 1.75, "r²SCAN": 1.24}, "phonon_energy_meV": {"HSE06": 44, "DD-r²SCAN": 44, "HISS": 45, "r²SCAN": 43}, "Huang_Rhys_factor": {"HSE06": 32.0, "DD-r²SCAN": 33.0, "HISS": 36.0, "r²SCAN": 25.0}}], "electron_capture": {"reaction": "Mg_Ti(+1) + e⁻ → Mg_Ti(0)", "centre": "attractive", "energy_released_eV": {"HSE06": 2.85, "DD-r²SCAN": 2.95, "HISS": 3.04, "r²SCAN": 2.41}, "Marcus's_barrier_eV": {"HSE06": 0.37, "DD-r²SCAN": 0.4, "HISS": 0.27, "r²SCAN": 0.49}, "emitted_light_eV": {"HSE06": 1.29, "DD-r²SCAN": 1.38, "HISS": 1.29, "r²SCAN": 1.17}, "its_width_at_0_K_eV": {"HSE06": 0.64, "DD-r²SCAN": 0.64, "HISS": 0.66, "r²SCAN": 0.61}, "doubts_on_the_cross_section": "The coupling along the line is very weak, as it is where symmetry forbids it, so other vibrations, or a band just past the edge, may carry the capture. An attractive centre often captures much faster through its hydrogen-like states.", "direct_multiphonon_cross_section_at_300_K_cm²": {"HSE06": 4.8e-22, "DD-r²SCAN": 2e-22, "HISS": 6.5e-22, "r²SCAN": 1e-21}, "its_range_among_the_hybrids_in_decades": 0.5, "in_HSE06": {"coupling_eV_per_u½Å": 0.0004, "coupling_taken_at": "Mg_Ti(+1)", "Sommerfeld_factor_at_300_K": 2.9, "coefficient_at_300_K_cm³_per_s": 6.1e-15, "cross_section_cm²": {"150 K": 1.9e-22, "450 K": 1.4e-21}, "its_activation_energy_near_300_K_eV": 0.06}}, "hole_capture": {"reaction": "Mg_Ti(0) + h⁺ → Mg_Ti(+1)", "centre": "neutral", "energy_released_eV": {"HSE06": 0.82, "DD-r²SCAN": 1.02, "HISS": 1.43, "r²SCAN": 0.11}, "barrier_rests_on_an_extended_curve_in": "HSE06, DD-r²SCAN and r²SCAN", "barrier_on_the_curves_eV": {"HSE06": 0.05, "DD-r²SCAN": 0.02, "HISS": 0.01}, "Marcus's_barrier_eV": {"HSE06": 0.06, "DD-r²SCAN": 0.03, "HISS": 0.01, "r²SCAN": 0.2}, "absorbed_light_that_frees_the_carrier_eV": {"HSE06": 2.39, "DD-r²SCAN": 2.59, "HISS": 3.18, "r²SCAN": 1.35}, "direct_multiphonon_cross_section_at_300_K_cm²": {"HSE06": 3.4e-15, "DD-r²SCAN": 8.7e-15, "HISS": 1.3e-14, "r²SCAN": 2.9e-17}, "its_range_among_the_hybrids_in_decades": 0.6, "in_HSE06": {"coupling_eV_per_u½Å": 0.03, "coupling_taken_at": "Mg_Ti(+1)", "Sommerfeld_factor_at_300_K": 1.0, "coefficient_at_300_K_cm³_per_s": 3.3e-08, "cross_section_cm²": {"150 K": 3.9e-15, "450 K": 3.3e-15}, "its_activation_energy_near_300_K_eV": 0.0}}, "agreement_between_methods": {"the_level_lies": {"in the gap's lower half": "HSE06, DD-r²SCAN, HISS and r²SCAN"}, "the_lower_barrier_on_the_curves_is": {"the hole's": "HSE06, DD-r²SCAN, HISS and r²SCAN"}, "the_electron's_capture_is": {"inverted": "HSE06, DD-r²SCAN, HISS and r²SCAN"}, "the_hole's_capture_is": {"not inverted": "HSE06, DD-r²SCAN, HISS and r²SCAN"}, "range_of_λ_among_the_hybrids_as_percent_of_its_mean": 18}, "atoms_in_HSE06": {"orbital_that_takes_the_carrier": "By Löwdin's projections at x = 0.5 and one k-point, which can make like atoms differ, it has 67% on O5 (mostly p), 5% on O8 (mostly p) and 5% on O7 (mostly p), and 2% on the half of the atoms that is furthest from the defect.", "bonds_and_near_distances_that_change_most_Å_from_+1_to_0": ["O5–Ti2 2.064 → 1.860", "Ti1–O5 2.066 → 1.864", "Ti2–O12 1.834 → 1.999", "O13–Ti1 1.832 → 1.995", "O5–Mg1 2.164 → 2.080", "Ti3–O14 1.887 → 1.965"], "columns": "atom | place at x = 0, in Å from the defect's middle | move to x = 1, in Å | moments at x = 0 and 1, in μB | Bader charges likewise", "nearest_atoms": ["Mg1 | 0.00 0.00 0.00 | 0.00 0.00 -0.01 | 0.01 0.00 | 1.77 1.77", "O1 | 0.01 1.89 -0.48 | 0.00 0.00 -0.01 | 0.00 0.00 | -1.25 -1.24", "O2 | 1.95 -0.20 0.48 | -0.02 0.00 -0.04 | 0.01 0.00 | -1.25 -1.25", "O3 | -1.95 -0.20 0.48 | 0.02 0.00 -0.04 | 0.01 0.00 | -1.25 -1.25", "O4 | 0.00 -0.08 -2.03 | 0.00 0.00 -0.01 | 0.00 0.00 | -1.25 -1.25", "O5 | 0.00 -0.12 2.16 | 0.00 -0.02 -0.09 | 0.83 0.00 | -0.80 -1.25", "O6 | 0.01 -2.43 -0.71 | 0.00 -0.01 -0.01 | 0.00 0.00 | -0.69 -0.69", "Ti1 | -2.05 -0.15 2.38 | 0.21 -0.01 -0.03 | 0.00 0.00 | 2.43 2.45", "Ti2 | 2.05 -0.15 2.38 | -0.21 -0.01 -0.03 | 0.00 0.00 | 2.43 2.45", "O7 | -1.84 1.72 2.78 | -0.05 0.02 0.02 | 0.04 0.00 | -1.22 -1.22", "O8 | 1.84 1.72 2.78 | 0.06 0.02 0.01 | 0.04 0.00 | -1.22 -1.23", "O9 | -1.84 -2.01 2.79 | -0.05 -0.02 0.01 | 0.03 0.00 | -1.22 -1.23", "O10 | -0.01 -3.50 -1.71 | 0.00 -0.01 -0.01 | 0.00 0.00 | -0.68 -0.68", "O11 | 1.86 -2.02 2.79 | 0.05 -0.02 0.01 | 0.03 0.00 | -1.22 -1.23", "O12 | 3.85 -0.13 2.00 | -0.04 -0.01 -0.03 | 0.00 0.00 | -1.21 -1.22", "O13 | -3.85 -0.14 2.00 | 0.04 0.00 -0.02 | 0.00 0.00 | -1.21 -1.22", "Ti3 | -5.75 -0.14 2.38 | 0.10 -0.01 -0.01 | 0.00 0.00 | 2.46 2.45", "O14 | -7.58 -0.14 1.96 | 0.02 0.00 0.00 | 0.00 0.00 | -1.22 -1.23"]}, "curves_in_HSE06": {"columns": "x | Q in u½Å | the cell's energy in eV above its own minimum, of Mg_Ti(+1) | of Mg_Ti(0). Brackets mark a point that the curve leaves out, as one charge's electrons are changing their state there or before it, and a dash one that wasn't obtained.", "points": ["-1.38 | -3.59 | 2.625 | 6.614", "-1.04 | -2.70 | 1.419 | 4.950", "-0.70 | -1.81 | 0.614 | 3.515", "-0.35 | -0.92 | 0.151 | 2.305", "0.00 | 0.00 | 0.000 | 1.318", "0.25 | 0.65 | 0.072 | 0.769", "0.50 | 1.30 | 0.279 | 0.356", "0.75 | 1.96 | 0.587 | 0.093", "1.00 | 2.61 | (0.807) | 0.000", "1.31 | 3.42 | (0.966) | 0.160", "1.59 | 4.16 | (1.422) | 0.623", "1.87 | 4.88 | (2.215) | 1.424", "2.14 | 5.60 | (3.407) | 2.627"]}, "host_crystal": {"primitive_cell_Å": ["-3.7775 0.0000 0.0000", "0.0000 -3.7775 0.0000", "1.8888 1.8888 4.7904"], "supercell_matrix": [[2, -1, 2], [1, -2, -2], [4, 1, 1]], "nearest_image_Å": 12.8, "means_over_directions_in_r²SCAN": {"optical_permittivity": 6.02, "static_permittivity": 47.8, "mean_longitudinal_optical_phonon_meV": 100}, "masses_of_one_band_and_valley_in_HSE06": {"electron": {"density_of_states": 0.86, "harmonic_mean": 0.61}, "hole": {"density_of_states": 1.5, "harmonic_mean": 1.4}}}, "notes_on_the_results": {"notes_with_values_in_HSE06_unless_they_name_another_method": ["The search for starts, in HSE06 or r²SCAN, met a state well under its own lowest Mg_Ti(+1), at this charge or another, in which the host had rearranged further or another defect had formed. That state wasn't taken as a start.", "The search for starts, in HSE06 or r²SCAN, met a state well under its own lowest Mg_Ti(0), at this charge or another, in which the host had rearranged further or another defect had formed. That state wasn't taken as a start.", "With no defect, this host traps two holes in HSE06 as an O–O bond, and this level is little deeper than that, if at all. "]}, "run_times": ["HSE06 relaxation and search for lower electronic states in our DFT code, 3 runs (162 atoms): 27 to 33 s each on one H100.", "HSE06 in our DFT code: both charges' relaxations, the points of both curves, and the searches for lower electronic states (162 atoms): 333 s on one H100.", "HSE06 relaxation of the perfect supercell, and band edges in the primitive cell, in our DFT code (162 atoms): 15 s on one H100.", "HSE06 electron–phonon couplings with the band edges in our DFT code (162 atoms): 181 s on one H100.", "DD-r²SCAN in our DFT code: both charges' relaxations, the points of both curves, and the searches for lower electronic states (162 atoms): 282 s on one H100.", "DD-r²SCAN relaxation of the perfect supercell, and band edges in the primitive cell, in our DFT code (162 atoms): 18 s on one H100.", "HISS in our DFT code: both charges' relaxations, the points of both curves, and the searches for lower electronic states (162 atoms): 296 s on one H100.", "HISS relaxation of the perfect supercell, and band edges in the primitive cell, in our DFT code (162 atoms): 43 s on one H100.", "r²SCAN in our DFT code: both charges' relaxations, the points of both curves, and the searches for lower electronic states (162 atoms): 860 s on 32 vCPUs (Intel Xeon).", "r²SCAN relaxation of the perfect supercell, and band edges in the primitive cell, in our DFT code (162 atoms): 27 s on 32 vCPUs (AMD EPYC 9755)."]}